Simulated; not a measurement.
{"formula": "RaPtPoO6", "space_group": "P312", "property": "electric field gradients and quadrupole couplings", "method": {"name": "r²SCAN", "program": "dft", "known_error": "In our tests on 74 crystals, 83 quadrupole couplings of various elements lay typically 10% from the measured ones, and within 25% four times in five, though small ones can be far off."}, "notes": ["The gradients are for atoms at rest. Vzz is the tensor's principal value of largest size. A coupling is the size of eQVzz/h, for the isotope's tabulated quadrupole moment Q (Stone, IAEA, INDC(NDS)-0833, 2021).", "Spin–orbit coupling is left out, which can move the gradients at and beside Pt and Po. In our tests it moved some heavy elements' by next to nothing, and Bi's in Bi₂Se₃ by over half.", "We haven't compared a gradient at Ra and Po with measurement, so the known error doesn't cover it.", "The remaining notes are on the crystal's structure and ground state.", "Nearly all the compounds of Po and Ra from which the hull is built are copies of like elements' compounds, so a missing competing phase is likelier than usual.", "In our tests on compounds of Rh, Ir, Pd, Pt or Au with oxygen or a halogen, the gap in r²SCAN was typically 30 to 50% narrower than HSE06's, which may itself be too wide."], "values": {"sites": {"Ra": {"Vzz_1e21_V_per_m2": -38.3, "asymmetry": 0.0}, "Pt": {"Vzz_1e21_V_per_m2": null}, "Po": {"Vzz_1e21_V_per_m2": 19.7, "asymmetry": 0.0}, "O": {"Vzz_1e21_V_per_m2": -13.3, "asymmetry": 0.59, "Vzz_axis": "at 86° to its shortest bond (to Pt)", "isotope": "17O", "quadrupole_coupling_size_MHz": 8.21, "highest_NQR_line_MHz": 2.32}}}, "structure": {"cell": {"a": 5.417, "c": 6.004}, "sites": [["Ra", "1a", 0, 0, 0], ["Pt", "1d", "1/3", "2/3", 0.5], ["Po", "1f", "2/3", "1/3", 0.5], ["O", "6l", 0.0129, 0.3781, 0.6868]], "relaxed_in": "r²SCAN", "starting_structure": "a guess, made by putting other elements into another crystal's structure, with its cell estimated from like compounds, by learned potentials and a fit to DFT's volumes"}, "ground_state": {"method": "r²SCAN", "program": "dft", "energy_above_hull_meV_per_atom": 0, "magnetic_order": "none"}, "notes_on_the_results": {"notes": ["In 10²¹ V/m², Vzz comes out as +2.98 (asymmetry 0.00) at Pt. That isn't given as a value, since it's what is left of large parts that cancel, on which our codes have disagreed.", "By Löwdin's projections, O's p orbital along the axis of Vzz holds 1.87 electrons, and the two across it 1.53 each on average. These counts move charge from anions to cations, so they compare only between sites with like neighbours, and to about 0.03 electron. In our tests such counts followed large changes of a gradient, but not always those of about 10%."]}, "run_times": {"this_property": ["r²SCAN single point with electric field gradients (9 atoms, 294 k-points): 31 s on 4 vCPUs (Intel Xeon).", "r²SCAN single point (9 atoms, 294 k-points): 28 s on 4 vCPUs (Intel Xeon).", "Together these used 3.9 vCPU-minutes."]}}